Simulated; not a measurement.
{"formula": "Ag5ScF8", "space_group": "C2", "property": "relaxed structure and formation energy", "method": {"name": "r²SCAN", "program": "dft", "known_error": "On oxides and halides in our tests, it missed measured formation enthalpies by 0.07 eV per atom and volumes by 1% on average. Its competing phases and elements may have used any of our builds. Put on one zero, their energies agreed within 0.13 meV per atom in nine of ten, but about one magnetic run in fifty ended in another state."}, "notes": ["The hull is built from a list of measured and predicted phases of these elements, in the same method. Most of those were relaxed by a learned potential and then loosely by DFT, which in a few left the potential's cell as it was.", "In our tests the cohesive energies of 22 transition metals missed by 0.4 eV per atom on average, and a compound carries its elements' errors in proportion.", "A label such as Ag1 counts that element's sites, in the structure's order.", "The formation energy is relative to fcc Ag, hcp Sc (ferromagnetic in r²SCAN, unlike the real metal; the moments lower that metal by about 40 meV per Sc atom) and F₂ molecules.", "r²SCAN puts Cu's and Ag's filled d levels too high, so such a compound's gap is typically 1 to 2 eV too narrow, and can close."], "structure": {"cell": {"a": 9.285, "b": 7.385, "c": 7.308, "beta": 125.32}, "sites": [["Ag", "2a", 0, 0, 0], ["Ag", "4c", 0.1649, 0.2396, 0.5366], ["Ag", "4c", 0.1527, 0.4824, 0.9844], ["Sc", "2b", 0, 0.7411, 0.5], ["F", "4c", 0.0013, 0.7457, 0.2223], ["F", "4c", 0.0999, 0.1983, 0.8356], ["F", "4c", 0.1863, 0.5468, 0.6514], ["F", "4c", 0.1976, 0.9225, 0.6272]], "relaxed_in": "r²SCAN", "before_relaxation": {"source": "a calculated one from the Alexandria database", "space_group": "C2", "cell": {"a": 9.587, "b": 7.436, "c": 7.465, "beta": 124.55}, "sites": [["Ag", "2a", 0, 0, 0], ["Ag", "4c", 0.1584, 0.2468, 0.5231], ["Ag", "4c", 0.1593, 0.4971, 0.9931], ["Sc", "2b", 0, 0.7446, 0.5], ["F", "4c", 0.0062, 0.7501, 0.2279], ["F", "4c", 0.0937, 0.2092, 0.8458], ["F", "4c", 0.1813, 0.5509, 0.6478], ["F", "4c", 0.1888, 0.9304, 0.6252]]}}, "values": {"formation_energy_eV_per_atom": -2.022, "energy_above_hull_meV_per_atom": 29, "cohesive_energy_eV_per_atom": 3.84, "band_gap_eV": 1.36, "gap_is_direct": false, "least_direct_gap_eV": 1.4, "density_g_per_cm3": 5.98, "volume_Å3_per_atom": 14.6, "magnetic_order": "none", "dimensions_of_bonding": 3, "is_polar": true, "nearest_neighbours_Å": {"Sc–F": 2.01, "Ag–F": 2.28}, "neighbours": {"Ag1": "6 F (2 at 2.40, 2 at 2.48 and 2 at 2.55 Å) and 2 Ag at 3.16 Å", "Ag2": "7 F at 2.39 to 2.83 Å and 1 Ag at 2.79 Å [distorted AgF₇ pentagonal bipyramid]", "Ag3": "5 F at 2.28 to 2.67 Å and 2 Ag at 2.97 and 3.16 Å [1 more F at 3.17 Å]", "Sc": "6 F (2 at 2.01, 2 at 2.02 and 2 at 2.04 Å) [ScF₆ octahedron, angles 85 to 97°]", "F1 and F4": "1 Sc at 2.01 to 2.04 Å and 3 Ag at 2.37 to 2.58 Å", "F2": "5 Ag at 2.28 to 2.60 Å", "F3": "1 Sc at 2.02 Å and 4 Ag at 2.39 to 2.83 Å"}, "shortest_distances_of_other_pairs_Å": {"Ag–Sc": 3.27}, "lowest_mixture_of_other_formulas": [{"formula": "Ag2ScF5", "space_group": "Pnma", "share_of_atoms": 0.571, "formation_energy_eV_per_atom": -2.72, "structure_is_by_analogy": true}, {"formula": "AgF", "space_group": "P6_3/mmc", "share_of_atoms": 0.429, "formation_energy_eV_per_atom": -1.159, "structure_is_from": "our own calculations"}], "energy_above_that_mixture_meV_per_atom": 29}, "notes_on_the_results": {"notes": ["DFT reaches this structure both by itself and after a learned potential has taken the relaxation's first steps. No distortion of lower symmetry was looked for, except any that an order of spins or orbitals brings, so the crystal may be unstable against one.", "Through its 6 F, Ag1 shares edges with 6 Ag, and corners with 6 Ag (Ag–F–Ag 111 to 147°) and 4 Sc. Through its 7 F, Ag2 shares a face with 1 Sc, edges with 7 Ag, and corners with 6 Ag and 2 Sc. Through its 5 F, Ag3 shares edges with 3 Ag and 1 Sc, and corners with 9 Ag (Ag–F–Ag 103 to 152°) and 1 Sc. Through its 6 F, Sc shares faces with 2 Ag, edges with 2 Ag, and corners with 10 Ag.", "Another structure of this formula, one built by analogy with a form of TlAg₅F₈, in space group I-4, lies 13 meV per atom below the crystal. That structure has a formation energy of −2.035 eV per atom and 12.9 Å³ per atom, and is listed with 14 atoms in its primitive cell. On its own mesh of k-points, that structure's gap is 1.1 eV in r²SCAN.", "The AgF in the mixture lies 20 meV per atom below a measured form, which is in space group Fm-3m (COD 9008598).", "The relaxed crystal is itself among the listed phases, one from Alexandria.", "No moments survive from a start with parallel spins.", "The band gap is indirect, from the zone-boundary point k = (1, 0, 0) to Γ. The least direct gap lies at Γ. Here k is in the reciprocal axes of the conventional cell."]}, "run_times": {"relaxation_and_ground_state": ["The learned potential PET-MAD, first guess at the structure, which DFT may not use (14 atoms): 18 s on 4 vCPUs (Intel Xeon).", "r²SCAN single point, 3 runs (14 atoms): from 18 s (45 k-points, spin-polarised) to 31 s (192 k-points) on 4 vCPUs (AMD EPYC), summing to 72 s.", "r²SCAN relaxation, 3 runs (14 atoms): from 16 s (45 k-points, 2 steps) to 32 s (45 k-points, 7 steps) on 4 vCPUs (AMD EPYC), summing to 67 s.", "r²SCAN single point with band energies (14 atoms, 45 k-points, bands at 96 k-points): 11 s on 16 vCPUs (AMD EPYC).", "r²SCAN single point with band energies (14 atoms, 45 k-points, bands at 10 k-points): 11 s on 4 vCPUs (AMD EPYC).", "Together these used 14 vCPU-minutes."]}}